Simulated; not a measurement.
{"formula": "CaCr2Al9", "space_group": "P6/mmm", "property": "orbital make-up of the electronic states", "method": {"name": "r²SCAN, with Löwdin's projections of the states", "program": "our DFT code", "known_error": "In our tests on 61 crystals, our DFT code and VASP agreed within 0.05 eV on a centre and 1 point on a share nine times in ten, but another choice of orbitals often changes a share by 10 to 60% of itself, and typically moves a centre by 0.1 eV, or by 0.3 for an early metal's d and 0.7 for a metal's p."}, "notes": ["Our DFT code projects the states on free atoms' orbitals, made orthogonal by Löwdin's method, and our own script averages over energy, so counts and shares are approximate.", "A shell's centre is the mean energy of the middle 80% of its filled states, over all its element's atoms, and its marks are the means around their 10% and 90% points. Its count includes its share of the bonds, so a formally empty shell has one too.", "Energies are from the Fermi level, and states are counted down to −17 eV. A shell may have gaps between its marks, so its centre is a mean and needn't be a level. Weight in a distant band can pull a mark far out, and the centre too.", "Densities of states are of both spins, and are converged to about 5%, except beside narrow peaks and in dips. Those at the Fermi level are averaged over about 0.1 eV, so beside a steep edge they take in its tail.", "The rest of the states lies in shells that aren't named, such as most elements' outer s, or in no orbital, as between the atoms. Most metals' empty p shells aren't projected on, so their neighbours' counts and shares take in part of that weight.", "The empty d shell of Ca is projected on for the shares, and not for the counts.", "The d shell of Ca is wide enough to take in part of the neighbours' states, so its weight at the Fermi level can be too high.", "The remaining notes are on the crystal's structure and ground state.", "r²SCAN puts the magnetic metals Cr, Fe and Co too low in energy beside many of their compounds, so one that has been made can seem unstable, most of all where that element is among its competing phases.", "r²SCAN can give a metal moments that are too large, or that the real one lacks, and can choose the wrong order."], "caution": "The crystal's structure or ground state is in some doubt; see the notes after the results.", "values": {"filled_shells": {"Cr 3d": {"electrons_per_atom": 5.4, "centre_eV": -1.96, "lower_mark_eV": -4.1, "upper_mark_eV": -0.7}, "Al 3p": {"electrons_per_atom": 2.2, "centre_eV": -3.8, "lower_mark_eV": -8.0, "upper_mark_eV": -0.9}}, "states_at_the_fermi_level_per_eV_per_atom": 0.32, "mean_states_per_eV_per_atom_in_ranges_from_the_fermi_level": {"−1.5 to 0 eV": 0.5, "−0.3 to 0 eV": 0.26, "0 to 0.3 eV": 0.49, "0 to 1.5 eV": 0.51}, "shares_at_the_fermi_level_percent": {"Al 3p": 40, "Cr 3d": 36, "Ca 3d": 6, "the rest": 18}, "states_at_the_fermi_level_per_eV_per_atom_of_its_element": {"Ca 3d": 0.25, "Cr 3d": 0.69, "Al 3p": 0.17}}, "structure": {"cell": {"a": 8.796, "c": 2.989}, "sites": [["Ca", "1a", 0, 0, 0], ["Cr", "2c", "1/3", "2/3", 0], ["Al", "3f", 0.5, 0, 0], ["Al", "6m", 0.1879, 0.3758, 0.5]], "relaxed_in": "r²SCAN", "starting_structure": "a calculated one from the Alexandria database"}, "ground_state": {"method": "r²SCAN", "program": "our DFT code", "energy_above_hull_meV_per_atom": 130, "magnetic_order": "antiferromagnetic"}, "notes_on_the_results": {"notes": ["Within 1.5 eV of the Fermi level the density of states, per eV and atom and averaged over about 0.1 eV, is highest (0.80) at the upper end of that range. Within 1.5 eV of the Fermi level it is lowest (0.26) at −0.10 eV.", "The remaining notes are on the crystal's structure and ground state.", "In its magnetic order, a distortion shifts atoms by up to 0.02 Å, which is averaged out in the structure that is given."]}, "run_times": {"this_property": ["Our DFT code, r²SCAN single point with density of states, 2 runs (48 atoms, 75 k-points, 486-point k-mesh for the density of states, spin-polarised): 1.8 to 2.0 min each on 16 vCPUs (AMD EPYC).", "Of these, the runs added for the analysis of the shells (methods run: r²SCAN) used 28 vCPU-minutes.", "Of these, the runs added for the analysis of the Fermi level (methods run: r²SCAN) used 32 vCPU-minutes.", "A calculation may also rest on runs that weren't added for it."]}}